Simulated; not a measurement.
{"formula": "ZrMo2", "space_group": "Fd-3m", "property": "Bader charges", "method": {"name": "r²SCAN, with Bader's analysis of the density", "program": "our DFT code", "known_error": "In our tests on over 100 crystals, our DFT code's and VASP's mean charges of an element differed by 0.01 e in the median, and by about 0.3 e at most, in perchlorates, where our DFT code's match a calculation with all the electrons."}, "notes": ["A Bader charge is not an oxidation state: in a salt it's usually smaller, and in an alloy it also counts how the atoms share the space.", "Our own script averages the atoms' charges, and gives any maximum of the density on a bond between two like atoms of a non-metal or metalloid to those atoms.", "Electrons between the atoms, as in an electride, count as an atom's unless the density has a maximum there."], "caution": "The crystal's structure or ground state is in some doubt; see the notes after the results.", "values": {"mean_charges_e": {"Zr": 1.43, "Mo": -0.71}, "mean_basin_volumes_Å3": {"Zr": 14.9, "Mo": 20.0}}, "structure": {"origin_choice": 2, "cell": {"a": 7.597}, "sites": [["Zr", "8a", 0.125, 0.125, 0.125], ["Mo", "16d", 0.5, 0.5, 0.5]], "relaxed_in": "r²SCAN", "starting_structure": "a measured one from the Crystallography Open Database"}, "ground_state": {"method": "r²SCAN", "program": "our DFT code", "energy_above_hull_meV_per_atom": 0, "magnetic_order": "none"}, "notes_on_the_results": {"notes": ["The remaining notes are on the crystal's structure and ground state.", "Learned potentials relaxed some other structures of this formula and put them higher, and DFT didn't calculate them, so one may still be lower."]}, "run_times": {"this_property": ["Our DFT code, r²SCAN single point with Bader charges (6 atoms, 9×9×9 k-mesh): 11 s on 4 vCPUs (Intel Xeon)."]}}